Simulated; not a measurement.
{"series": "Hyperfine couplings: single H atoms in oxygen vacancies in amorphous In₂O₃", "what_changes": "the site", "about": "These values are gathered from the members' own records, and the series may have further members that aren't given here. A pair of members is compared in the methods that have both. The methods disagree on it if two put it in opposite orders, each by more than any stated margin, and it's otherwise too close to tell if one is within that margin. Signs are counted likewise. A percentage is null where the mean size is within the margin. Agreement between methods doesn't show that they're right.", "quantities": [{"quantity": "the standard deviation of the whole ESR pattern at charge 0 (with one electron trapped on metals), in mT", "methods_and_checks": ["Plane-wave PAW DFT in VASP 6.6.1, with the potentials In_d, Ga_d_GW, Zn, O and H, at 450 eV, in a periodic amorphous cell of about 72 metal atoms, made self-consistent at the one k-point (¼, ¼, ¼). Each run begins with a rough one in PBEsol, which in a charged cell gives a BRMIX warning, as it starts from neutral atoms. Every run is a single point at a structure that r²SCAN relaxed in our DFT code, in a cell that a learned potential had quenched. A defect's structure is a minimum from a search about one site. It needn't be the lowest there, nor its charge the stable one. The cell has one defect for about 100 O, and a uniform background cancels any charge. Its O are matched to the perfect film's by the least movement, which also names any vacant site, and a distance from the defect is from the nearest of that site and its H. r²SCAN and LAK are meta-GGAs, and HSE06 is a screened hybrid. A hyperfine coupling, as ESR or ENDOR sees it, is between the cell's one unpaired electron and a nucleus, with the atoms at rest, scalar relativity and no spin–orbit coupling. It has an isotropic (Fermi contact) part and a dipolar one, and its principal values include both. The core's polarisation is included for O, and left out for the metals. The nuclear g-factors are 5.586 for ¹H, −0.758 for ¹⁷O, 1.231 for ¹¹⁵In, 1.344 for ⁶⁹Ga and 0.350 for ⁶⁷Zn, from PySCF's table. An atom's spin is that within its own sphere, so the atoms' spins add up to less than one, and H's small sphere holds only about 37% of a neutral H atom's. The spread is the share of the atoms over which the spin lies, by the participation ratio of their spins' sizes. The pattern's standard deviation is that in field of all the ESR lines together, resolved splittings included, from the couplings of all the cell's In, Ga and H, taken as those isotopes, over all directions, at a g of 2 and in a much greater field. It isn't one line's width, and where one nucleus gives most of it, ESR may see separate lines. In, Ga and Zn count as bonded to O within 2.65, 2.35 and 2.5 Å, and to H within 2.45, 2.2 and 2.25, and H to O within 1.3. Such a form is almost never the stable one, and many sites have none. Of about 2,100, 99% lay over the mean of the two neighbouring charges in HSE06, and a neutral H atom by 1.7 to 3.2 eV. In eight small radicals in r²SCAN, each element's largest principal values were on average within 3% of those of PySCF with all electrons. In another, whose spin lies in a p orbital of O, r²SCAN's isotropic part there was 50% too large, and HSE06's 4%. At a Zn with spin in its d shell, the core's term that is left out can exceed the isotropic coupling. In six defects' cells in r²SCAN, four k-points moved the largest isotropic coupling by at most 3%, though in three the gap closed, so a larger cell, which wasn't tried, might not hold the electron so. LAK's and HSE06's values are at r²SCAN's structure, and would differ at their own. No second code has repeated a film. Against the largest principal values at ten nuclei, of interstitial Zn in ZnSe, H in CaF₂, muonium in MgO and the radicals ZnH, GaO and InO, HSE06's median miss was 5%, with eight within 30%, which passes our bars of 15% and three quarters. r²SCAN's was 5%, and LAK's 6%. But the only Ga and In among them, in GaO and InO, were 46 and 68% too small in HSE06, 30 and 44% in r²SCAN, and 10 and 12% in LAK. We found no measured coupling of a vacancy, or in a film."], "members": [{"member": "cell 1, site 159", "note": "Its form is a separate and much higher structure."}, {"member": "cell 3, site 165", "note": "Its form is shallow in r²SCAN, and may ionise in a larger cell.", "r²SCAN": 514.9, "LAK": 554.9, "HSE06": 543.4}, {"member": "cell 5, site 125", "note": "Its form is shallow in r²SCAN, and may ionise in a larger cell."}]}, {"quantity": "¹H's isotropic coupling at an H that isn't a hydroxyl's at charge 0 (with one electron trapped on metals), in MHz", "methods_and_checks": ["Plane-wave PAW DFT in VASP 6.6.1, with the potentials In_d, Ga_d_GW, Zn, O and H, at 450 eV, in a periodic amorphous cell of about 72 metal atoms, made self-consistent at the one k-point (¼, ¼, ¼). Each run begins with a rough one in PBEsol, which in a charged cell gives a BRMIX warning, as it starts from neutral atoms. Every run is a single point at a structure that r²SCAN relaxed in our DFT code, in a cell that a learned potential had quenched. A defect's structure is a minimum from a search about one site. It needn't be the lowest there, nor its charge the stable one. The cell has one defect for about 100 O, and a uniform background cancels any charge. Its O are matched to the perfect film's by the least movement, which also names any vacant site, and a distance from the defect is from the nearest of that site and its H. r²SCAN and LAK are meta-GGAs, and HSE06 is a screened hybrid. A hyperfine coupling, as ESR or ENDOR sees it, is between the cell's one unpaired electron and a nucleus, with the atoms at rest, scalar relativity and no spin–orbit coupling. It has an isotropic (Fermi contact) part and a dipolar one, and its principal values include both. The core's polarisation is included for O, and left out for the metals. The nuclear g-factors are 5.586 for ¹H, −0.758 for ¹⁷O, 1.231 for ¹¹⁵In, 1.344 for ⁶⁹Ga and 0.350 for ⁶⁷Zn, from PySCF's table. An atom's spin is that within its own sphere, so the atoms' spins add up to less than one, and H's small sphere holds only about 37% of a neutral H atom's. The spread is the share of the atoms over which the spin lies, by the participation ratio of their spins' sizes. The pattern's standard deviation is that in field of all the ESR lines together, resolved splittings included, from the couplings of all the cell's In, Ga and H, taken as those isotopes, over all directions, at a g of 2 and in a much greater field. It isn't one line's width, and where one nucleus gives most of it, ESR may see separate lines. In, Ga and Zn count as bonded to O within 2.65, 2.35 and 2.5 Å, and to H within 2.45, 2.2 and 2.25, and H to O within 1.3. Such a form is almost never the stable one, and many sites have none. Of about 2,100, 99% lay over the mean of the two neighbouring charges in HSE06, and a neutral H atom by 1.7 to 3.2 eV. In eight small radicals in r²SCAN, each element's largest principal values were on average within 3% of those of PySCF with all electrons. In another, whose spin lies in a p orbital of O, r²SCAN's isotropic part there was 50% too large, and HSE06's 4%. At a Zn with spin in its d shell, the core's term that is left out can exceed the isotropic coupling. In six defects' cells in r²SCAN, four k-points moved the largest isotropic coupling by at most 3%, though in three the gap closed, so a larger cell, which wasn't tried, might not hold the electron so. LAK's and HSE06's values are at r²SCAN's structure, and would differ at their own. No second code has repeated a film. Against the largest principal values at ten nuclei, of interstitial Zn in ZnSe, H in CaF₂, muonium in MgO and the radicals ZnH, GaO and InO, HSE06's median miss was 5%, with eight within 30%, which passes our bars of 15% and three quarters. r²SCAN's was 5%, and LAK's 6%. But the only Ga and In among them, in GaO and InO, were 46 and 68% too small in HSE06, 30 and 44% in r²SCAN, and 10 and 12% in LAK. We found no measured coupling of a vacancy, or in a film."], "members": [{"note": "Its form is a separate and much higher structure."}, {"note": "Its form is shallow in r²SCAN, and may ionise in a larger cell.", "r²SCAN": 35.0, "LAK": 32.0, "HSE06": 28.0}, {"note": "Its form is shallow in r²SCAN, and may ionise in a larger cell."}]}, {"quantity": "¹¹⁵In's isotropic coupling at the metal with the most spin at charge 0 (with one electron trapped on metals), in MHz", "methods_and_checks": ["Plane-wave PAW DFT in VASP 6.6.1, with the potentials In_d, Ga_d_GW, Zn, O and H, at 450 eV, in a periodic amorphous cell of about 72 metal atoms, made self-consistent at the one k-point (¼, ¼, ¼). Each run begins with a rough one in PBEsol, which in a charged cell gives a BRMIX warning, as it starts from neutral atoms. Every run is a single point at a structure that r²SCAN relaxed in our DFT code, in a cell that a learned potential had quenched. A defect's structure is a minimum from a search about one site. It needn't be the lowest there, nor its charge the stable one. The cell has one defect for about 100 O, and a uniform background cancels any charge. Its O are matched to the perfect film's by the least movement, which also names any vacant site, and a distance from the defect is from the nearest of that site and its H. r²SCAN and LAK are meta-GGAs, and HSE06 is a screened hybrid. A hyperfine coupling, as ESR or ENDOR sees it, is between the cell's one unpaired electron and a nucleus, with the atoms at rest, scalar relativity and no spin–orbit coupling. It has an isotropic (Fermi contact) part and a dipolar one, and its principal values include both. The core's polarisation is included for O, and left out for the metals. The nuclear g-factors are 5.586 for ¹H, −0.758 for ¹⁷O, 1.231 for ¹¹⁵In, 1.344 for ⁶⁹Ga and 0.350 for ⁶⁷Zn, from PySCF's table. An atom's spin is that within its own sphere, so the atoms' spins add up to less than one, and H's small sphere holds only about 37% of a neutral H atom's. The spread is the share of the atoms over which the spin lies, by the participation ratio of their spins' sizes. The pattern's standard deviation is that in field of all the ESR lines together, resolved splittings included, from the couplings of all the cell's In, Ga and H, taken as those isotopes, over all directions, at a g of 2 and in a much greater field. It isn't one line's width, and where one nucleus gives most of it, ESR may see separate lines. In, Ga and Zn count as bonded to O within 2.65, 2.35 and 2.5 Å, and to H within 2.45, 2.2 and 2.25, and H to O within 1.3. Such a form is almost never the stable one, and many sites have none. Of about 2,100, 99% lay over the mean of the two neighbouring charges in HSE06, and a neutral H atom by 1.7 to 3.2 eV. In eight small radicals in r²SCAN, each element's largest principal values were on average within 3% of those of PySCF with all electrons. In another, whose spin lies in a p orbital of O, r²SCAN's isotropic part there was 50% too large, and HSE06's 4%. At a Zn with spin in its d shell, the core's term that is left out can exceed the isotropic coupling. In six defects' cells in r²SCAN, four k-points moved the largest isotropic coupling by at most 3%, though in three the gap closed, so a larger cell, which wasn't tried, might not hold the electron so. LAK's and HSE06's values are at r²SCAN's structure, and would differ at their own. No second code has repeated a film. Against the largest principal values at ten nuclei, of interstitial Zn in ZnSe, H in CaF₂, muonium in MgO and the radicals ZnH, GaO and InO, HSE06's median miss was 5%, with eight within 30%, which passes our bars of 15% and three quarters. r²SCAN's was 5%, and LAK's 6%. But the only Ga and In among them, in GaO and InO, were 46 and 68% too small in HSE06, 30 and 44% in r²SCAN, and 10 and 12% in LAK. We found no measured coupling of a vacancy, or in a film."], "members": [{"note": "Its form is a separate and much higher structure."}, {"member": "cell 3, site 165, In 18 (3 O)", "note": "Its form is shallow in r²SCAN, and may ionise in a larger cell.", "r²SCAN": 4996.0, "LAK": 5388.0, "HSE06": 5274.0}, {"note": "Its form is shallow in r²SCAN, and may ionise in a larger cell."}]}]}